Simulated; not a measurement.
{"property": "core-level binding energies and their shifts (XPS)", "surface": "fluorinated monoclinic HfO₂(-111), with 18.3 F per nm²", "species": "HfCp(NMe2)3 ((cyclopentadienyl)tris(dimethylamido)hafnium), adsorbed whole. 1 of its N is bonded to 1 Hf of the surface; its Hf is bonded to 1 F of the surface. Within the slab 4 Hf–O and 2 Hf–F bonds opened and 2 Hf–F bonds formed.", "structure_from": "r²SCAN+rVV10 in our DFT code relaxed it, after a search with a learned potential. It's the lowest structure found in which the adsorbate stays whole, and its reactions, which may lead lower, weren't searched for. In that functional it lies at -1.85 eV from the clean slab and the free adsorbate.", "series": ["Core levels after adsorption of compounds of Hf on fluorinated monoclinic HfO₂(-111), with 18.3 F per nm², changing the ligands", "Core levels after adsorption of HfCp(NMe2)3 on fluorinated crystalline oxides, changing the oxide", "Core levels after adsorption of HfCp(NMe2)3 on monoclinic HfO₂(-111), changing how the surface is ended"], "slab": "The slab was cut from the bulk crystal, with 3 trilayers, of which the lowest is held. Some of the top layer's O were each exchanged for two F, at places that were sought with the learned potential PET-MAD and ranked in r²SCAN+rVV10. That layer is an oxyfluoride, with about a quarter of the F below the surface. Its back has the same ending, which is held too. Here its cell has 48 F, 37 Hf, 48 O, 11 C, 23 H and 3 N in all, on 1.31 nm², which makes 0.76 of the added species per nm². The clean face is metastable, as a rearranged form of a slab of 132 atoms lies about 2.0 eV lower in r²SCAN+rVV10.", "definition": "A binding energy is the energy that takes one electron out of that atom's core shell, with the other electrons relaxed and the nuclei held, as in the main line of an X-ray photoelectron spectrum (XPS). It counts from the clean face's vacuum level, with the substrate's own lines held where they are on the clean face, as spectra are aligned in practice. A measured spectrum counts from the sample's Fermi level, and so lies several eV lower, so it's the distances between the lines here, the substrate's included, that compare with one. A shift is this line less the other, so that a positive one is a higher binding energy. Its initial-state part is the change in the depth of the shell's Kohn–Sham level without a hole, and its final-state part is the rest, which is negative where the hole is better screened. Satellites, multiplets and vibrations are left out.", "method": "Plane-wave PAW DFT in VASP 6.6.1, in r²SCAN, HSE06 and PBEsol, all on that one structure, with a cutoff of 450 eV, real-space projectors, Gaussian smearing of 0.05 eV, the Γ point, and the Coulomb kernel cut off across the vacuum. The PAW files are F, Hf_sv_GW, O, C, H and N_GW. Each energy is the difference of two self-consistent total energies, with and without the hole (ΔSCF). The hole is spherical and has no spin, and the rest of the core is frozen. The runs have no spin. The electron leaves the slab. Our own classical correction turns the thin slab, with a hole in every cell, into a thick solid with one hole. It treats the hole as a charge in a layered dielectric (after Komsa and Pasquarello, Phys. Rev. Lett. 110, 095505, 2013), whose permittivity is the slab's own answer to a field in r²SCAN. With a hole the bands' fillings are held, with few or no empty bands, so VASP's warnings of too few bands and of their order are expected. The energy is minimised until a step gains under 3 meV, or for at most 16 steps (twice, if those still gain over 30), in PBEsol from the ground state's orbitals, and then in each other functional from the last one's. That aims at the state which grows out of the ground state, though where the hole pulls an empty level down, electrons can drift into it. Charges are Bader's, from critic2, and count the hole's own. They're only a rough guide to a shift, since a hole makes its atom's basin swell, and the border between two atoms of one element moves easily. So a species' gain of Bader electrons overstates what the hole draws from the slab, most of all where its atom is bonded to the surface. A bond here is a distance within about 0.4 Å of the sum of two covalent radii.", "scale": "The calculation gives only differences, so each functional is made to match one measured line of each element, which no shift depends on: Hf 4f7/2 at 14.2 eV from the Fermi level in hafnium (as given by the X-Ray Data Booklet), with HSE06 made to match r²SCAN on HfCl4 gas instead; N 1s at 405.52 eV in NH3 gas (as given by Jana and Herbert, 2023); C 1s at 290.84 eV in CH4 gas (as given by Wang and Chong, 2025); F 1s at 694.31 eV in HF gas (as given by Beach, 1985); O 1s at 539.9 eV in H2O gas (as given by Ozaki et al., 2016). ", "known_errors": "Our lab check was on OH, water and small molecules on oxides, half of them on TiO₂. r²SCAN missed 14 measured shifts between two lines of one element in one sample by 0.30 eV on average, or 11% of their mean size (HSE06 by 0.31 eV and PBEsol by 0.29 eV), and by 1.1 at most, and had the right sign in 14 of the 14 of 0.2 eV or more. It missed 4 distances between lines of unlike elements by 0.34 eV on average, or 0.16% (HSE06 by 0.26 eV and PBEsol by 0.53 eV), and by 0.5 at most. That met our own marks. It had no case like this one, with such a species on this sort of substrate, so these values' errors may be larger. A transition metal's own line in a compound is less sure: r²SCAN missed 6 measured shifts of Ti, Cr, Fe and Co between gases by 0.45 eV on average, or 18% (HSE06 by 0.30 eV). The scale of Hf is set in a metallic crystal, and carries over to other materials less well. On such scales r²SCAN's binding energies of gases were off from measurements by -0.1 to +0.1 eV for Sn, -1.2 to -0.3 eV for Ti, -1.1 to -0.3 eV for Cr, +0.3 to +0.4 eV for Fe and +0.2 to +0.9 eV for Co (at most 0.3%), and no other element was tested. A distance between such a line and another element's has that error too, and shifts between like compounds should be surer. On the molecules by which we chose the PAW files, r²SCAN's shifts differed on average from those of all-electron PySCF, whose whole core relaxes, by 0.04 eV for Hf (2%; 3 molecules; 0.25 eV in the final-state part alone), 0.04 eV for N (1%; 8 molecules; 0.02 eV in the final-state part alone), 0.05 eV for C (1%; 10 molecules; 0.03 eV in the final-state part alone), 0.03 eV for F (3%; 8 molecules; 0.01 eV in the final-state part alone) and 0.03 eV for O (2%; 8 molecules; 0.05 eV in the final-state part alone). In tests on a few insulators and semiconductors, a line moved by 0.03 eV on average and 0.16 at most with the holes twice as far apart, at the same coverage (21 holes, in PBEsol); by 0.03 eV on average and 0.10 at most with a thicker slab (9 holes, in PBEsol); by 0.01 eV on average and 0.08 at most with a finer k-mesh (15 holes, in PBEsol); by 0.03 eV on average and 0.13 at most with a cutoff of 600 eV and exact projectors (9 holes, in r²SCAN). Between our thin slabs of one compound, the distance of the substrate's own lines from each other varies by up to about 0.4 eV (0.7 in SrTiO₃). No shift of a surface species from a free molecule was checked against measurements, and such a one also has the error of the face's vacuum level. The lines are for this coverage, and include the field of the species in the other cells. In three PBEsol tests outside metals, a quarter of the coverage moved a line by 0.14 to 0.37 eV, or 14 to 27% of the species' change to the vacuum level. A line also depends on its structure: bonds 0.02 Å shorter moved one molecule's Hf 4f by 0.22 eV.", "not_calculated": "The lines of 4 further sorts of atom in or beside the species.", "substrate": {"about": "Its own lines are of a hole on one atom near the clean slab's middle, which is only 5 Å under its outermost atoms, moved by their initial-state shifts to the mean of that element's atoms there.", "binding_energy_eV": {"Hf 4f7/2": {"r²SCAN": 23.8, "HSE06": 23.9, "PBEsol": 23.3}, "O 1s": {"r²SCAN": 537.84, "HSE06": 537.95, "PBEsol": 537.83}}, "standard_deviation_of_those_atoms'_levels_in_r²SCAN_eV": {"Hf": 0.08, "O": 0.21}, "electronic_permittivity_in_the_slab's_middle_in_r²SCAN": 4.3, "change_of_the_vacuum_level_from_the_clean_face's_in_r²SCAN_eV": -2.11}, "lines": [{"line": "Hf 4f7/2", "atom": "Hf1", "which_is": "Hf in HfCp(NMe2)3, bonded to 3 N and 5 C, and to F of the surface", "atoms_like_it_with_itself": 1, "bond_lengths_ang": {"N": [2.02, 2.06, 2.32], "C": [2.47, 2.47, 2.54, 2.55, 2.58], "surface F": [2.38]}, "height_over_the_clean_face's_outermost_heavy_atom_ang": 2.8, "binding_energy_eV": {"r²SCAN": 22.54, "HSE06": 22.55, "PBEsol": 22.16}, "shifts": [{"from": "the substrate's own line", "eV": {"r²SCAN": -1.26, "HSE06": -1.34, "PBEsol": -1.14}, "initial-state_part_in_r²SCAN_eV": -1.22, "final-state_part_in_r²SCAN_eV": -0.04}, {"from": "free HfCp(NMe2)3's Hf bonded to 3 N and 5 C", "eV": {"r²SCAN": 2.1, "HSE06": 2.17, "PBEsol": 1.99}, "initial-state_part_in_r²SCAN_eV": 2.87, "final-state_part_in_r²SCAN_eV": -0.77}], "in_r²SCAN": {"bader_charge_without_and_with_the_hole_e": [2.31, 2.25], "species'_gain_of_bader_electrons_with_the_hole": 0.11, "correction_for_the_hole's_images_already_included_eV": 3.13}}, {"line": "N 1s", "atom": "N2", "which_is": "N in HfCp(NMe2)3, bonded to 2 C and Hf, and to Hf of the surface", "atoms_like_it_with_itself": 1, "bond_lengths_ang": {"C": [1.48, 1.5], "Hf": [2.32], "surface Hf": [2.12]}, "height_over_the_clean_face's_outermost_heavy_atom_ang": 1.9, "binding_energy_eV": {"r²SCAN": 405.78, "HSE06": 405.95, "PBEsol": 405.82}, "shifts": [{"from": "free HfCp(NMe2)3's N bonded to 2 C and Hf (the mean of 3 such atoms, at 402.88 eV in r²SCAN, which lie from 402.71 to 402.98)", "eV": {"r²SCAN": 2.9, "HSE06": 3.08, "PBEsol": 2.74}, "initial-state_part_in_r²SCAN_eV": 3.75, "final-state_part_in_r²SCAN_eV": -0.85}], "in_r²SCAN": {"bader_charge_without_and_with_the_hole_e": [-1.3, -1.21], "species'_gain_of_bader_electrons_with_the_hole": 0.22, "correction_for_the_hole's_images_already_included_eV": 3.0}}, {"line": "C 1s", "atom": "C3", "which_is": "C in HfCp(NMe2)3, bonded to 3 H and N", "atoms_like_it_with_itself": 1, "bond_lengths_ang": {"H": [1.09, 1.1, 1.1], "N": [1.45]}, "height_over_the_clean_face's_outermost_heavy_atom_ang": 1.7, "binding_energy_eV": {"r²SCAN": 291.45, "HSE06": 291.51, "PBEsol": 291.36}, "shifts": [{"from": "free HfCp(NMe2)3's C bonded to 3 H and N", "eV": {"r²SCAN": 0.7, "HSE06": 0.74, "PBEsol": 0.63}, "initial-state_part_in_r²SCAN_eV": 1.56, "final-state_part_in_r²SCAN_eV": -0.86}], "in_r²SCAN": {"bader_charge_without_and_with_the_hole_e": [0.39, -0.75], "species'_gain_of_bader_electrons_with_the_hole": 0.06, "correction_for_the_hole's_images_already_included_eV": 3.01}}, {"line": "C 1s", "atom": "C4", "which_is": "C in HfCp(NMe2)3, bonded to 3 H and N", "atoms_like_it_with_itself": 5, "bond_lengths_ang": {"H": [1.09, 1.1, 1.1], "N": [1.45]}, "height_over_the_clean_face's_outermost_heavy_atom_ang": 5.7, "binding_energy_eV": {"r²SCAN": 292.3, "HSE06": 292.37, "PBEsol": 292.21}, "shifts": [{"from": "free HfCp(NMe2)3's C bonded to 3 H and N", "eV": {"r²SCAN": 1.55, "HSE06": 1.61, "PBEsol": 1.48}, "initial-state_part_in_r²SCAN_eV": 2.21, "final-state_part_in_r²SCAN_eV": -0.66}], "in_r²SCAN": {"bader_charge_without_and_with_the_hole_e": [0.36, -0.76], "species'_gain_of_bader_electrons_with_the_hole": 0.09, "range_of_the_like_atoms'_initial-state_shifts_from_this_one_eV": [-0.16, 0.51], "correction_for_the_hole's_images_already_included_eV": 3.34}}, {"line": "N 1s", "atom": "N5", "which_is": "N in HfCp(NMe2)3, bonded to 2 C and Hf", "atoms_like_it_with_itself": 2, "bond_lengths_ang": {"C": [1.45, 1.45], "Hf": [2.02]}, "height_over_the_clean_face's_outermost_heavy_atom_ang": 2.7, "binding_energy_eV": {"r²SCAN": 404.19, "HSE06": 404.25, "PBEsol": 404.31}, "shifts": [{"from": "free HfCp(NMe2)3's N bonded to 2 C and Hf (the mean of 3 such atoms, at 402.88 eV in r²SCAN, which lie from 402.71 to 402.98)", "eV": {"r²SCAN": 1.31, "HSE06": 1.38, "PBEsol": 1.23}, "initial-state_part_in_r²SCAN_eV": 2.12, "final-state_part_in_r²SCAN_eV": -0.81}], "in_r²SCAN": {"bader_charge_without_and_with_the_hole_e": [-1.29, -1.2], "species'_gain_of_bader_electrons_with_the_hole": 0.08, "range_of_the_like_atoms'_initial-state_shifts_from_this_one_eV": [0.0, 0.25], "correction_for_the_hole's_images_already_included_eV": 3.11}}, {"line": "C 1s", "atom": "C6", "which_is": "C in HfCp(NMe2)3, bonded to H, 2 C and Hf", "atoms_like_it_with_itself": 5, "bond_lengths_ang": {"H": [1.08], "C": [1.41, 1.41], "Hf": [2.58]}, "height_over_the_clean_face's_outermost_heavy_atom_ang": 2.1, "binding_energy_eV": {"r²SCAN": 291.22, "HSE06": 291.38, "PBEsol": 291.17}, "shifts": [{"from": "free HfCp(NMe2)3's C bonded to H, 2 C and Hf", "eV": {"r²SCAN": 1.29, "HSE06": 1.35, "PBEsol": 1.18}, "initial-state_part_in_r²SCAN_eV": 2.13, "final-state_part_in_r²SCAN_eV": -0.84}], "in_r²SCAN": {"bader_charge_without_and_with_the_hole_e": [-0.2, -1.27], "species'_gain_of_bader_electrons_with_the_hole": 0.07, "range_of_the_like_atoms'_initial-state_shifts_from_this_one_eV": [-0.11, 0.11], "correction_for_the_hole's_images_already_included_eV": 3.08}}, {"line": "Hf 4f7/2", "atom": "Hf7", "which_is": "surface Hf bonded to 6 F, and to N of the species", "atoms_like_it_with_itself": 1, "bond_lengths_ang": {"F": [1.91, 1.99, 2.14, 2.17, 2.21, 2.28], "species N": [2.12]}, "height_over_the_clean_face's_outermost_heavy_atom_ang": -0.2, "doubt": "Its energy was slow to settle, probably as electrons drifted into a level that the hole pulls down. So every functional's value may include some or all of that transfer, and a measured line may be split, or lie higher. ", "binding_energy_eV": {"r²SCAN": 25.18, "HSE06": 25.42, "PBEsol": 24.65}, "shifts": [{"from": "the substrate's own line", "eV": {"r²SCAN": 1.38, "HSE06": 1.52, "PBEsol": 1.35}, "initial-state_part_in_r²SCAN_eV": 1.04, "final-state_part_in_r²SCAN_eV": 0.34}], "in_r²SCAN": {"bader_charge_without_and_with_the_hole_e": [2.72, 2.83], "correction_for_the_hole's_images_already_included_eV": 2.95}}, {"line": "F 1s", "atom": "F8", "which_is": "surface F bonded to Hf, and to Hf of the species", "atoms_like_it_with_itself": 1, "bond_lengths_ang": {"Hf": [1.99], "species Hf": [2.38]}, "height_over_the_clean_face's_outermost_heavy_atom_ang": 0.5, "binding_energy_eV": {"r²SCAN": 692.66, "HSE06": 692.68, "PBEsol": 692.46}, "in_r²SCAN": {"bader_charge_without_and_with_the_hole_e": [-0.75, -0.02], "correction_for_the_hole's_images_already_included_eV": 2.94}}, {"line": "O 1s", "atom": "O9", "which_is": "surface O bonded to 3 Hf", "atoms_like_it_with_itself": 3, "bond_lengths_ang": {"Hf": [2.05, 2.05, 2.18]}, "height_over_the_clean_face's_outermost_heavy_atom_ang": -3.2, "binding_energy_eV": {"r²SCAN": 537.57, "HSE06": 537.68, "PBEsol": 537.54}, "shifts": [{"from": "the substrate's own line", "eV": {"r²SCAN": -0.27, "HSE06": -0.27, "PBEsol": -0.29}, "initial-state_part_in_r²SCAN_eV": -0.27, "final-state_part_in_r²SCAN_eV": 0.0}], "in_r²SCAN": {"bader_charge_without_and_with_the_hole_e": [-1.29, -0.78], "range_of_the_like_atoms'_initial-state_shifts_from_this_one_eV": [-0.06, 0.2], "correction_for_the_hole's_images_already_included_eV": 2.56}}, {"line": "F 1s", "atom": "F10", "which_is": "surface F bonded to 2 Hf", "atoms_like_it_with_itself": 2, "bond_lengths_ang": {"Hf": [2.11, 2.14]}, "height_over_the_clean_face's_outermost_heavy_atom_ang": 0.0, "binding_energy_eV": {"r²SCAN": 693.08, "HSE06": 693.15, "PBEsol": 692.87}, "in_r²SCAN": {"bader_charge_without_and_with_the_hole_e": [-0.74, 0.0], "range_of_the_like_atoms'_initial-state_shifts_from_this_one_eV": [0.0, 0.29], "correction_for_the_hole's_images_already_included_eV": 2.81}}], "agreement_of_the_functionals": {"shifts_whose_sign_they_agree_on": 9, "shifts_whose_sign_they_disagree_on": 0, "their_mean_span": "0.16 eV, or 12% of the shifts' mean size"}, "clean_face's_top_atoms'_binding_energies_in_r²SCAN_eV": ["F bonded to Hf, 0.0 Å deep: 690.96", "Hf bonded to 5 F and 3 O, 1.8 Å deep: 24.59", "O bonded to 3 Hf, 1.9 Å deep: 538.40", "F bonded to 2 Hf, 0.9 Å deep: 692.22", "F bonded to 3 Hf, 1.4 Å deep: 693.89", "Hf bonded to 5 F and 4 O, 2.1 Å deep: 25.17", "Hf bonded to 3 O and 4 F, 2.2 Å deep: 24.73", "Hf bonded to 3 F and 4 O, 2.7 Å deep: 24.60"], "structure": {"about": "In Å, with z along the outward normal. The atoms with lines are numbered, and the rest of the species and the slab's nearest atoms follow.", "cell_ang": [[11.87, 0.0, 0.0], [-4.945, 11.033, 0.0], [0.0, 0.0, 28.0]], "atoms": ["Hf1 0.00 0.00 0.00", "N2 -1.40 1.58 -0.95", "C3 2.88 0.80 -1.12", "C4 -1.09 0.80 2.91", "N5 2.01 0.23 -0.11", "C6 -1.76 -1.75 -0.71", "Hf7 -1.36 1.11 -3.02", "F8 0.25 0.14 -2.36", "O9 1.01 3.72 -6.01", "F10 -3.32 0.28 -2.82", "C -0.72 -1.96 1.32", "C -1.91 -1.55 0.68", "C -0.48 -2.31 -0.93", "C 0.17 -2.44 0.32", "H -0.51 -1.93 2.38", "H -2.79 -1.15 1.17", "H -2.51 -1.58 -1.46", "H -0.05 -2.59 -1.88", "H 1.16 -2.83 0.47", "C 0.82 1.98 2.21", "N -0.14 0.96 1.82", "H 0.31 2.93 2.44", "H 1.36 1.69 3.12", "H 1.54 2.17 1.42", "H -1.85 0.06 2.69", "H -0.57 0.49 3.84", "H -1.59 1.75 3.14", "C -0.62 2.84 -0.76", "C -2.71 1.75 -0.29", "H 0.41 2.73 -1.12", "H -1.07 3.67 -1.31", "H -0.59 3.09 0.30", "H -3.25 2.61 -0.71", "H -3.32 0.86 -0.43", "H -2.56 1.91 0.78", "C 2.79 -0.28 1.00", "H 3.62 0.06 -1.46", "H 2.32 1.15 -1.98", "H 3.43 1.66 -0.72", "H 2.15 -0.67 1.80", "H 3.43 0.50 1.44", "H 3.46 -1.09 0.67", "F -0.18 2.49 -3.64", "Hf -0.22 5.31 -5.59", "Hf 2.45 3.14 -4.67", "Hf -3.84 -0.40 -4.75", "F -2.66 2.84 -3.16", "Hf 0.56 3.35 -8.10", "F -2.38 1.21 -4.98", "F -1.64 -1.01 -3.81", "F -0.72 -3.72 -3.85", "F -8.37 -1.06 -3.62", "F 1.88 -3.91 -2.73", "F -4.72 1.75 -4.29", "F 1.38 5.39 -4.17", "F 2.36 3.54 -2.80", "O 0.05 5.45 -7.66", "O 1.97 1.30 -4.52", "F -1.56 3.71 -5.44", "F 1.03 -2.07 -4.22", "F -5.83 -0.38 -3.69", "O 2.51 4.01 -8.40", "O 3.70 2.57 -6.30", "O -0.70 1.81 -7.48", "O 1.71 1.60 -8.06", "F 4.42 2.32 -3.92"]}, "run_times": ["the ground state of a slab in VASP, in PBEsol and then r²SCAN and then HSE06, with its answer to a field (170 atoms): 5,622 s on 16 vCPUs (Intel Xeon).", "a core hole of a slab in VASP, in PBEsol and then r²SCAN and then HSE06, 10 runs (170 atoms): 3,308 to 4,158 s each on 16 vCPUs (AMD EPYC, Intel Xeon)."]}